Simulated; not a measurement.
{"formula": "LaIrSi", "space_group": "P2_13", "property": "dilute substitutional solute", "of": {"solute": "V"}, "method": {"name": "r²SCAN supercell, relaxed in a fixed cell and corrected for its strain", "program": "dft", "known_error": "In pure non-magnetic metals, plain r²SCAN missed 22 measured heats of solution by 0.13 eV on average and up to 0.5, 32 changes of volume by 0.6 Å³ and up to 3.8, with transition metals' the worst, and 18 bindings with a vacancy by 0.07 eV and up to 0.2, and all three heats at saturation were 0.3 to 0.7 eV too high; no compound was checked."}, "notes": ["One atom of V took the place of one of Si or Ir or La in a supercell of 48 atoms that repeats every 11.1 Å, and the atoms were relaxed in the fixed cell. Each of three unlike sites was calculated.", "The values leave out spin–orbit coupling."], "caution": "The crystal's structure or ground state is in some doubt; see the notes after the results.", "structure": {"cell": {"a": 6.413}, "sites": [["La", "4a", 0.1114, 0.1114, 0.1114], ["Ir", "4a", 0.8245, 0.8245, 0.8245], ["Si", "4a", 0.4068, 0.4068, 0.4068]], "relaxed_in": "r²SCAN", "starting_structure": "a measured one from the Crystallography Open Database"}, "values": {"replaces": "Si", "heat_of_solution_from_its_element_eV": 0.89, "chemical_potential_of_the_replaced_atom_for_that_heat_from_its_element_eV": -1.7, "heat_of_solution_at_saturation_eV": 1.28, "change_of_volume_Å3_per_solute_atom": 4.6, "solute_moment_μB": 0.9}, "ground_state": {"method": "r²SCAN", "program": "dft", "energy_above_hull_meV_per_atom": 0, "magnetic_order": "none"}, "notes_on_the_results": {"notes": ["Its heat of solution on Si is 0.89 eV, counted from bcc V (space group Im-3m). That is for the growth of the host that favours the solute most, with a chemical potential, counted from the element at 0 K, of −1.70 eV for Si, in equilibrium with solid LaIr from Alexandria. The heat would be 1.12 eV on Ir and 2.58 eV on La, in the growth that favours each. So those differences needn't be site preferences. The V prefers the site of Si to that of Ir by 0.91 eV where the host is grown poorest in Si, the site of Ir to that of Si by 0.33 eV where it is poorest in Ir, and the site of Si to that of Ir by 0.54 eV where it is poorest in La. At saturation the heat on Si is 1.28 eV, with chemical potentials, counted from the elements at 0 K, of −0.38 eV for V and −1.69 eV for Si, in equilibrium with solid V₃Ir from the Materials Project, solid La₅Ir₃ from the Materials Project and solid La₄Ir₃ (structure by analogy). That heat depends on how stable solid La₄Ir₃ really is, for which only a predicted structure was used. The higher the heat at saturation, the less dissolves.", "With the V on Si, relaxing moves the nearest atoms: 3 Ir by 0.02 Å outwards. The V ends 0.03 Å off the site, and as nearest neighbours has 3 Ir at 2.35 Å. By the cell's stress and the host's bulk modulus, each atom of V would swell the crystal by 4.6 Å³, or 21% of a mean atom's volume. The V has a moment of 0.95 μB. A real solute's may fluctuate or be screened, which this calculation can't show, and its size and heat depend on it. The cell has a net moment of 1.27 μB, along the solute's.", "On Ir the V would change the volume by −1.2 Å³, ends 0.79 Å off the site, has a moment of 1.96 μB, and has 3 Si at 2.44 Å. On La it would change the volume by −9.8 Å³, ends 0.67 Å off the site, has a moment of 2.60 μB, and has 4 Si at 2.67 to 3.12 Å.", "No site between the atoms was calculated. Each cell was relaxed again after the V had been pushed 0.3 Å off its place, so that no symmetry could hold it. That gained no more than 0.02 eV. A lower form may still have been missed. Zero-point motion and the entropy of vibrations are left out.", "The remaining notes are on the crystal's structure and ground state.", "Learned potentials relaxed some other structures of this formula and put them higher, and DFT didn't calculate them, so one may still be lower."]}, "run_times": {"this_property": ["Choice of a supercell: 2 s on 16 vCPUs (AMD EPYC).", "r²SCAN single point, 9 runs: from 13 s (12 atoms, 864 k-points) to 5.2 min (48 atoms, 6×6×6 k-mesh, spin-polarised) on 16 vCPUs (AMD EPYC), summing to 17 min.", "r²SCAN relaxation in a fixed cell, 12 runs (48 atoms, 3×3×3 k-mesh): from 22 s (4 steps) to 4.3 min (spin-polarised, 6 steps) on 16 vCPUs (AMD EPYC), summing to 22 min.", "Together these used 10 vCPU-hours.", "Its runs, timed or not, include those on the perfect crystal, but not any shared ones behind its elements' energies and its competing phases."]}}